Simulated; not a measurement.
{"reaction": "[ScCl₂(H₂O)₅]⁺ ⇌ [ScCl₂(OH)(H₂O)₃] + H₂O + H⁺", "what": "Loss of a proton from Sc(III) with 2 × chloride, at a net charge of +1", "ligand": {"name": "chloride", "as_a_neutral_molecule": "HCl", "SMILES_without_its_movable_protons,_and_with_its_donors_numbered": "[Cl-:1]"}, "about": "An equilibrium in water at 25 °C and infinite dilution, of the sort that decides what wet etches, cleans and polishes dissolve and keep in solution. A complex here has one central atom, and is given in its lowest form found, with whatever number of bound waters that has. Ions and ligands are crossed to fill series, so many of these species would really precipitate, polymerise or react further, or form too slowly to be seen, and none of that is considered.", "series": ["Loss of a proton from M(III) with 2 × chloride, at a net charge of +1", "Loss of a proton from Sc(III) with 2 × L, at a net charge of +1", "Loss of a proton from Sc(III) with n × chloride, at a net charge of +3 − n", "Loss of a proton from Sc(III) with 2 × chloride, at a net charge of q"], "method": {"solvent": "There are two models of the water, both inside a continuum. The fuller one gives each solute 12 explicit outer waters, beyond any that are bound to its centre. The other has no outer waters. The continuum has no hydrogen bonds, and hydrates small or highly charged ions too weakly, so without outer waters a reaction that neutralises charge is often too favourable by many powers of ten.", "structures": "The learned potential OrbMol-v2, with a cheap continuum and corrections from DFT, searched the number of bound waters, the donors, the protons' places, the shape and the conformation. The lowest forms were then relaxed in B3LYP-D4 by PySCF, in C-PCM water with SMD's radii, with def2-SVP on H to F, def2-TZVP on heavier atoms (less the main groups' f functions), and diffuse functions on N, chalcogens and halogens. They were ranked by their free energy in ωB97M-V, the main method, less 8 kJ/mol for each bound water, which is our estimate of its gain from outer waters. The lowest was given outer waters, as were any close second and any likely form with one or two more bound waters, which may last only among outer ones. The lowest of those was then taken, by that method and the potential's vibrations, or by DFT's own where those were in doubt. It's used in every method. The model with no outer waters uses the form from which that cluster was begun, which needn't be its own lowest. Except under its clusters, a species is described below as it is with no outer waters.", "outer_waters": "The learned potential searched about 250 arrangements of the outer waters on that form, and B3LYP-D4 relaxed the whole of the likeliest cluster in which the solute keeps its protons and ligands. Its vibrations are from one-sided differences of DFT's forces, less the potential's estimate of their anharmonic error. A solute X has the chemical potential of X(H₂O)₁₂, less that of (H₂O)₁₂ at a twelfth of the liquid's concentration. One minimum so stands for the liquid's many arrangements. Bound waters may come off as it relaxes, which leaves more than 12 outer ones, and those further ones are subtracted at water's own chemical potential. The solute's conformation isn't searched again among the waters, so it may keep an inner hydrogen bond that they would really open. A free ligand, or an ion with only water's ligands, usually has the mean of two or three independent searches. Any CCSD(T) value with outer waters is ωB97M-V's, plus what CCSD(T) changes in the reaction without them, in which each proton is for this counted as H₃O⁺ less H₂O. There is none if a species has another form among the waters.", "free_energies": "All methods share the terms for nuclear motion: a rigid rotor with B3LYP-D4's unscaled harmonic vibrations, from differences of its forces, with Grimme's free-rotor entropy for modes under about 100 cm⁻¹. Small imaginary wavenumbers, which waters' nearly free turns often give, count as real. The terms include the spin's multiplicity and the symmetry number, which for a complex and its clusters is that of its donors on the nearest ideal polyhedron, halved if it's chiral and its ligand isn't. A linear complex has the whole molecule's, if that is larger. Other forms, conformers and orbital degeneracy aren't counted. Solutes are at 1 mol/L, and water is the pure liquid.", "energies": "Final energies are single points by PySCF, in the def2-TZVPD basis with density fitting, in SMD's continuum of water at 25 °C, with SMD18's radii for Br and I and at least 2 Å for each metal. Elements past Kr have def2's scalar-relativistic core potentials, and there is no other relativity, no spin–orbit coupling and no counterpoise correction. The second continuum is C-PCM, with 1.2 times the van der Waals radii (1.32 Å for H, and at least 2.4 Å for metals) and no surface tensions. The values in a vacuum are on the same structures. There most ions with two or more negative charges don't bind their last electrons, which only the basis holds in. CCSD(T) is a composite estimate of its basis limit in a vacuum, with ωB97M-V's solvation energy added: Hartree–Fock in quadruple zeta, MP2's correlation extrapolated from triple and quadruple zeta (both by PySCF), and Psi4's DLPNO-CCSD(T) less its local MP2 in triple zeta, with its normal cut-offs, but for a tight one on pairs and looser ones on triples. The bases are jun-cc-pV(n+d)Z for H, B to F and Al to Cl, cc-pwCVnZ for the d block, and aug-cc-pwCVnZ less its highest diffuse shell for the heavier p block, with core potentials from Cu on. The d block's outer cores and the heavier p block's d shells are correlated, and other cores are frozen. On 14 small reactions of ours, the local approximation was 0.014 eV (0.6% of their mean size) from canonical CCSD(T) on average, and at most 0.04 eV (3%), and bound every complex a little too weakly.", "water": "With outer waters, a water molecule's chemical potential is the step from (H₂O)₁₂ to (H₂O)₁₃, by the means of about 16 searches of each. Without them, it's that of one molecule in the continuum, at 55.34 mol/L.", "protons": "With outer waters, the proton's chemical potential is calculated, as the step from (H₂O)₁₂ to H⁺(H₂O)₁₂. Without them it isn't calculated: its hydration free energy is −1112.5 kJ/mol, which Tissandier and colleagues derived from measurements (as given by Kelly, Cramer and Truhlar, J. Phys. Chem. B 111, 408).", "properties": "Charges, spins and Wiberg's bond orders are of ωB97M-V's orbitals in SMD, in intrinsic atomic orbitals that are built on the free atoms' Hartree–Fock orbitals. The frontier levels are that calculation's too, where the lowest empty one is often a diffuse state, and the dipole is about the centre of mass.", "tests": "Of 464 species that were searched again with twice the starts, 13 came out over 14 kJ/mol lower with outer waters, which is 2.5 powers of ten in a constant, and 13 as much higher. The largest fall was 25 kJ/mol. Of 925 searches of outer waters on ions that had several, 1 ended over 25 kJ/mol above their middle one, or the lower of two. Such a stray is left out, but wouldn't be noticed in a complex with a ligand, which nearly always has only one. In 189 reactions with no outer waters, ωB97M-V/def2-QZVPPD was 2.9 kJ/mol from the main method on average (4.2% of their free energies' mean size). In 189 reactions with no outer waters, ωB97M-V by Psi4 was 0.9 kJ/mol from the main method on average (1.3% of their free energies' mean size).", "runs": "The runs below include those on rival forms, whose warnings needn't apply to the forms that are used."}, "results": [{"model": "with 12 outer waters", "equation": "[ScCl₂(H₂O)₅]⁺ ⇌ [ScCl₂(OH)(H₂O)₃] + H₂O + H⁺", "known_error": "Against 183 pKa values of complexes and oxoacids that were measured, or follow from measured constants, ωB97M-V's values with 12 outer waters were 1.6 powers of ten off on average (26% of their mean size), with a mean error of −0.3. The other methods' average misses were: PBE0-D3(BJ) 2.2, r²SCAN-D4 2.6, CCSD(T) 2.1 (on 81). Between like-charged cases that differ only in the ion or the ligand, the 1548 changes were off by 55% of their measured mean size, and 90% of the 1221 of a power of ten or more had the right sign. Within one oxidation state, the 563 changes were off by 80% of their measured mean size, and 85% of the 362 of a power of ten or more had the right sign. The check of ωB97M-V, whose marks were 2 powers of ten, 50% and 85%, was missed. For the 50 with this case's charges, the mean error was −0.1, with a standard deviation of 2.5. For the 4 with this ion, the mean error was −0.2. For the 4 with this ligand, the mean error was +0.8.", "scatter": "Independent searches of one solute's outer waters scatter by about 6 kJ/mol, which here is a standard deviation of about 1.4 in the value.", "pKa": {"ωB97M-V": 6.1, "PBE0-D3(BJ)": 1.9, "r²SCAN-D4": 3.1, "CCSD(T)": 6.3}, "agreement": "The 4 methods agree in sign, and span 4.4, or 72% of ωB97M-V's value. They share the structures and the model of the water, whose errors aren't in that spread."}, {"model": "with no outer waters", "equation": "[ScCl₂(H₂O)₅]⁺ ⇌ [ScCl₂(OH)(H₂O)₃] + H₂O + H⁺", "known_error": "Against 184 pKa values of complexes and oxoacids that were measured, or follow from measured constants, ωB97M-V's values with no outer waters were 3.7 powers of ten off on average (61% of their mean size), with a mean error of −1.6. The other methods' average misses were: PBE0-D3(BJ) 3.7, r²SCAN-D4 3.6, LC-ωPBE-D3(BJ) 3.8, CCSD(T) 4.3 (on 98). Between like-charged cases that differ only in the ion or the ligand, the 1583 changes were off by 91% of their measured mean size, and 87% of the 1256 of a power of ten or more had the right sign. Within one oxidation state, the 564 changes were off by 118% of their measured mean size, and 85% of the 363 of a power of ten or more had the right sign. The check of ωB97M-V, whose marks were 2 powers of ten, 50% and 85%, was missed. For the 50 with this case's charges, the mean error was −2.6, with a standard deviation of 3.1. For the 4 with this ion, the mean error was −1.9. For the 4 with this ligand, the mean error was −2.4.", "pKa": {"ωB97M-V": -1.1, "PBE0-D3(BJ)": 0.6, "r²SCAN-D4": 0.2, "LC-ωPBE-D3(BJ)": 0.6, "CCSD(T)": 0.8}, "agreement": "The 5 methods differ in sign, and span 1.9, or 173% of ωB97M-V's value. They share the structures and the model of the water, whose errors aren't in that spread.", "in_another_continuum": {"ωB97M-V in C-PCM": -3.3}}], "free_energy's_parts_kJ_per_mol": {"ωB97M-V energy in a vacuum": 1011.9, "ωB97M-V SMD solvation": 182.5, "the protons' cited hydration": -1112.5, "B3LYP-D4 nuclear motion, with spin and symmetry": -88.0, "total with no outer waters": -6.1, "ωB97M-V change to the model with outer waters": 40.7, "total with 12 outer waters": 34.6}, "species": [{"species": "[ScCl₂(H₂O)₅]⁺", "spin": "singlet", "coordination_number": 7, "shape": "pentagonal bipyramidal", "opposite_each_other": ["Cl and H₂O"], "bonds_to_the_centre": [{"donor": "Cl", "B3LYP-D4_lengths_Å": [2.413, 2.529], "ωB97M-V_bond_orders": [0.79, 0.64]}, {"donor": "H₂O", "B3LYP-D4_lengths_Å": [2.198, 2.213, 2.233, 2.277, 2.305], "ωB97M-V_bond_orders": [0.32, 0.34, 0.33, 0.29, 0.27]}], "ωB97M-V_charges_e": {"Sc": 1.23, "Cl, on average": -0.55, "H₂O, on average": 0.17}, "most_positive_proton": {"on": "O", "ωB97M-V_charge_e": 0.443, "B3LYP-D4_bond_length_Å": 0.971}, "ωB97M-V_levels_eV": {"highest filled": -10.056, "lowest empty": 0.365}, "ωB97M-V_dipole_D": 20.58, "ωB97M-V_SMD_solvation_energy_kJ_per_mol": -440.5, "CCSD_T1_diagnostic": 0.0133, "B3LYP-D4_zero_point_energy_kJ_per_mol": 328.8, "symmetry_number": 1, "searched": {"relaxations by the learned potential": 264, "constitutions ranked by DFT": 18, "forms that DFT began to relax": 6}, "other_forms": [{"form": "[ScCl₂(H₂O)₄]⁺", "spin": "singlet", "shape": "octahedral", "donors": {"Cl": 2, "H₂O": 4}, "free_energy_above_it_with_no_outer_waters_kJ_per_mol": {"ωB97M-V": -16.0, "PBE0-D3(BJ)": -21.6, "r²SCAN-D4": -15.0, "LC-ωPBE-D3(BJ)": -22.9}}], "B3LYP-D4_harmonic_wavenumbers_cm⁻¹": "40 65 93 104 124 136 145 152 165 175 183 194 205 213 238 242 257 264 278 304 310 327 332 351 359 372 391 424 509 550 556 589 648 1525 1560 1568 1572 1618 3725 3742 3744 3746 3756 3809 3821 3821 3830 3837", "B3LYP-D4_atoms_Å": "Sc 0.000 0.000 0.000; Cl -2.041 1.146 0.585; Cl -1.156 -1.980 -1.068; O 0.049 -1.631 1.524; O 0.889 2.088 -0.406; O 0.927 0.745 1.942; O -0.070 0.473 -2.161; O 2.048 -0.642 -0.473; H 1.129 1.692 2.002; H 0.495 1.174 -2.524; H 2.505 -0.296 -1.257; H 1.843 2.192 -0.255; H 0.796 -1.762 2.131; H 2.712 -0.699 0.233; H 0.514 0.513 2.790; H 0.468 2.859 0.008; H -0.177 -0.215 -2.837; H -0.194 -2.505 1.174", "forms_compared_with_outer_waters": {"about": "Each is from its own search, and as DFT left it. Their free energies are by ωB97M-V and the learned potential's vibrations, and are unsure by about 10 kJ/mol. ", "forms": [{"form": "[ScCl₂(H₂O)₅]⁺", "spin": "singlet", "shape": "pentagonal bipyramidal", "donors": {"Cl": 2, "H₂O": 5}, "free_energy_kJ_per_mol": 0}, {"form": "[ScCl₂(H₂O)₄]⁺", "spin": "singlet", "shape": "octahedral", "donors": {"Cl": 2, "H₂O": 4}, "free_energy_kJ_per_mol": 2}]}, "its_clusters_with_outer_waters": [{"hydrogen_bonds_given_to_the_outer_waters": 9, "hydrogen_bonds_taken_from_them": 4, "ωB97M-V_charge_on_them_e": 0.52, "B3LYP-D4_bonds_to_the_centre_Å": {"Cl": [2.523, 2.653], "H₂O": [2.135, 2.187, 2.189, 2.224, 2.274]}, "ωB97M-V_chemical_potential_less_that_with_no_outer_waters_kJ_per_mol": -33.7}], "the_first_cluster's_B3LYP-D4_atoms_Å": "Sc 0.000 0.000 0.000; Cl -2.265 0.743 0.825; Cl -1.141 -2.108 -1.136; O 0.311 -1.739 1.290; O 0.794 2.063 -0.244; O 0.743 0.713 2.027; O -0.531 0.733 -1.994; O 1.919 -0.523 -0.775; H 0.608 1.674 2.232; H 0.111 1.305 -2.491; H 2.472 0.139 -1.267; H 1.674 2.319 0.125; H 0.903 -1.895 2.081; H 2.554 -1.062 -0.223; H 0.499 0.261 2.863; H 0.167 2.800 -0.065; H -1.058 0.241 -2.666; H 0.071 -2.596 0.906; O 3.727 -1.763 0.742; H 3.351 -2.510 1.232; H 3.752 -1.015 1.391; O 1.741 -2.102 3.495; H 1.192 -1.488 4.029; H 2.586 -1.638 3.380; O -1.205 3.782 0.500; H -1.882 3.078 0.530; H -1.609 4.533 0.039; O 0.141 3.237 2.830; H -0.300 3.662 2.061; H 0.802 3.869 3.152; O 3.432 1.387 -1.946; H 4.305 1.158 -2.300; H 3.588 1.905 -1.120; O 3.377 2.572 0.498; H 3.585 1.916 1.209; H 3.707 3.430 0.803; O 3.504 0.492 2.240; H 3.738 0.532 3.198; H 2.521 0.524 2.209; O 1.257 2.130 -3.459; H 2.096 1.957 -2.971; H 1.135 3.091 -3.419; O -1.850 1.581 3.951; H -1.205 2.289 3.735; H -2.093 1.238 3.067; O 0.124 -0.160 4.687; H -0.675 0.405 4.519; H 0.696 0.383 5.251; O -2.070 -0.715 -3.765; H -1.925 -1.454 -3.139; H -1.596 -0.972 -4.571; O 4.143 0.531 4.918; H 3.863 -0.292 5.350; H 3.685 1.230 5.412"}, {"species": "[ScCl₂(OH)(H₂O)₃]", "spin": "singlet", "coordination_number": 6, "shape": "distorted octahedral", "opposite_each_other": ["Cl and H₂O", "Cl and H₂O", "H₂O and OH"], "bonds_to_the_centre": [{"donor": "Cl", "B3LYP-D4_lengths_Å": [2.453, 2.461], "ωB97M-V_bond_orders": [0.72, 0.7]}, {"donor": "OH", "B3LYP-D4_lengths_Å": [1.937], "ωB97M-V_bond_orders": [0.84]}, {"donor": "H₂O", "B3LYP-D4_lengths_Å": [2.235, 2.253, 2.268], "ωB97M-V_bond_orders": [0.29, 0.28, 0.27]}], "ωB97M-V_charges_e": {"Sc": 1.15, "Cl, on average": -0.57, "H₂O, on average": 0.16, "OH": -0.5}, "most_positive_proton": {"on": "O", "ωB97M-V_charge_e": 0.437, "B3LYP-D4_bond_length_Å": 0.971}, "ωB97M-V_levels_eV": {"highest filled": -9.978, "lowest empty": 0.461}, "ωB97M-V_dipole_D": 19.57, "ωB97M-V_SMD_solvation_energy_kJ_per_mol": -227.1, "CCSD_T1_diagnostic": 0.0142, "B3LYP-D4_zero_point_energy_kJ_per_mol": 227.2, "symmetry_number": 1, "searched": {"relaxations by the learned potential": 132, "constitutions ranked by DFT": 10, "forms that DFT began to relax": 6}, "other_forms": [{"form": "[ScCl₂(OH)(H₂O)₄]", "spin": "singlet", "shape": "pentagonal bipyramidal", "donors": {"Cl": 2, "H₂O": 4, "OH": 1}, "free_energy_above_it_with_no_outer_waters_kJ_per_mol": {"ωB97M-V": 28.1, "PBE0-D3(BJ)": 32.5, "r²SCAN-D4": 27.0, "LC-ωPBE-D3(BJ)": 34.6}}], "B3LYP-D4_harmonic_wavenumbers_cm⁻¹": "60 85 98 109 125 133 143 150 162 178 185 201 215 242 252 265 287 307 314 326 356 365 508 515 532 579 1566 1569 1571 3746 3752 3756 3824 3832 3834 3836", "B3LYP-D4_atoms_Å": "Sc 0.000 0.000 0.000; Cl 0.927 0.838 2.120; Cl 1.938 -1.277 -0.795; O -1.850 1.243 0.168; O 0.773 1.968 -0.821; O -0.689 -0.110 -2.143; O -1.070 -1.478 0.649; H -2.716 0.805 0.155; H -1.949 2.062 -0.344; H 0.385 2.334 -1.632; H 0.912 2.720 -0.223; H -0.350 -0.837 -2.691; H -1.647 -0.084 -2.295; H -1.922 -1.466 1.105", "its_clusters_with_outer_waters": [{"hydrogen_bonds_given_to_the_outer_waters": 7, "hydrogen_bonds_taken_from_them": 5, "ωB97M-V_charge_on_them_e": 0.22, "B3LYP-D4_bonds_to_the_centre_Å": {"Cl": [2.451, 2.522], "OH": [2.009], "H₂O": [2.176, 2.212, 2.26]}, "ωB97M-V_chemical_potential_less_that_with_no_outer_waters_kJ_per_mol": -9.1}], "the_first_cluster's_B3LYP-D4_atoms_Å": "Sc 0.000 0.000 0.000; Cl 0.791 0.395 2.362; Cl 1.861 -1.450 -0.662; O -1.644 1.498 0.401; O 1.089 1.761 -0.671; O -0.797 -0.007 -2.064; O -1.297 -1.463 0.463; H -2.436 1.036 0.773; H -1.403 2.211 1.055; H 1.304 1.794 -1.645; H 0.881 2.697 -0.395; H -1.400 -0.782 -2.202; H -1.317 0.801 -2.286; H -1.035 -2.174 1.091; O -2.605 2.847 4.258; H -2.511 1.866 4.176; H -3.524 3.033 4.012; O 0.924 4.263 -4.182; H 1.669 4.874 -4.072; H 0.255 4.550 -3.513; O -0.803 3.260 2.250; H -0.106 2.642 2.540; H -1.476 3.234 2.977; O -3.404 -0.268 1.448; H -2.700 -0.867 1.047; H -4.267 -0.591 1.153; O -0.962 4.788 -2.259; H -1.591 5.519 -2.351; H -1.504 3.957 -2.260; O -2.105 0.154 3.819; H -2.690 -0.011 3.041; H -1.215 0.253 3.418; O -2.279 -2.273 -1.879; H -3.240 -2.149 -1.888; H -1.998 -2.097 -0.935; O 0.534 4.294 0.016; H -0.047 4.153 0.791; H -0.057 4.575 -0.720; O 1.578 1.756 -3.301; H 1.344 2.649 -3.661; H 0.866 1.167 -3.598; O -0.582 -3.419 2.328; H -1.006 -3.134 3.175; H -0.970 -4.285 2.132; O -2.185 2.368 -2.125; H -2.131 2.174 -1.157; H -3.127 2.321 -2.351; O -1.693 -2.455 4.661; H -2.547 -2.855 4.883; H -1.902 -1.518 4.426"}], "run_times": ["a search by a learned potential (OrbMol-v2, with a cheap continuum), with single points by B3LYP-D4 in C-PCM water in PySCF, 2 runs (3 to 24 atoms): 18 to 276 s each on 8 vCPUs (AMD EPYC, Intel Xeon).", "relaxation of the likeliest forms by B3LYP-D4 in C-PCM water, in PySCF, 2 runs (20 to 24 atoms): 395 to 616 s each on 8 vCPUs (AMD EPYC).", "a search by a learned potential (OrbMol-v2, with a cheap continuum), with single points and forces by B3LYP-D4 in C-PCM water in PySCF, 2 runs (20 to 24 atoms): 258 to 289 s each on 8 vCPUs (AMD EPYC, Intel Xeon).", "relaxation of the likeliest forms by B3LYP-D4 in C-PCM water, in PySCF (3 atoms): 17 s on 4 vCPUs (AMD EPYC).", "vibrations by B3LYP-D4 in C-PCM water, in PySCF (3 atoms): 5 s on 4 vCPUs (AMD EPYC).", "def2-TZVPD single points in PySCF, in four functionals in SMD water, and in ωB97M-V also in C-PCM and a vacuum, 8 runs (3 to 18 atoms): 11 to 442 s each on 4 vCPUs (AMD EPYC, Intel Xeon).", "vibrations by B3LYP-D4 in C-PCM water, in PySCF, 4 runs (14 to 18 atoms): 208 to 320 s each on 16 vCPUs (AMD EPYC, Intel Xeon).", "a search for forms with more bound waters by a learned potential (OrbMol-v2, with a cheap continuum), with single points by B3LYP-D4 in C-PCM water in PySCF, 2 runs (20 to 21 atoms): 57 to 90 s each on 8 vCPUs (AMD EPYC).", "a search of outer waters by a learned potential (OrbMol-v2, with a cheap continuum), 4 runs (50 to 54 atoms): 617 to 1,013 s each on 32 vCPUs (AMD EPYC, Intel Xeon).", "relaxation with outer waters by B3LYP-D4 in C-PCM water, in PySCF, 4 runs (50 to 54 atoms): 697 to 1,268 s each on 16 vCPUs (AMD EPYC, Intel Xeon).", "def2-TZVPD single points in PySCF, in three functionals in SMD water, 2 runs (50 to 51 atoms): 975 to 1,045 s each on 16 vCPUs (AMD EPYC).", "def2-TZVPD single points in PySCF, in three functionals in SMD water (54 atoms): 722 s on 32 vCPUs (AMD EPYC).", "vibrations with outer waters by B3LYP-D4 in C-PCM water, in PySCF, 4 runs (50 to 54 atoms): 1,650 to 2,603 s each on 32 vCPUs (AMD EPYC)."]}